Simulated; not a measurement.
{"formula": "Cu2AuGa2", "space_group": "C2/m", "property": "optical response and colour of a metal", "method": {"name": "r²SCAN", "program": "dft", "known_error": "In our tests on 21 metals, its reflectance near 633 nm missed the measured one by 4 percentage points in the median, but by 19 to 28 in copper, TiN and AuAl₂, and in an earlier test by 38 in VN."}, "notes": ["The spectrum is that of independent particles, without local fields or spin–orbit coupling. The free electrons' damping isn't calculated, but taken as 0.1 eV. The transitions between bands are smeared by 0.1 eV, and their lifetimes, which would smooth peaks and dips, are left out.", "A reflectance is a flat surface's at normal incidence, and the colour is that of its mirror reflection in daylight. They and ε are means over polarisations. The film is free-standing and has that mean ε, and the sunlight is AM1.5G. The sphere is far smaller than the wavelength, and a value for a range is a mean over photon energy.", "r²SCAN puts the filled d bands of Cu and Au too high, so any transitions from them begin too low, in a true metal by some tenths of an eV.", "The lowest plasmon is taken as the first energy at which ε₁ rises through zero with an ε₂ under 2, or under 5 if that zero is sharp. The strongest peak of energy loss can lie far higher. Over 8 eV ε₁ often grazes zero, so the plasmon can be many eV wide, and another zero could have counted. Its energy hasn't been tested against measurement."], "structure": {"cell": {"a": 11.87, "b": 4.062, "c": 7.362, "beta": 121.84}, "sites": [["Cu", "4i", 0.065, 0, 0.3726], ["Cu", "4i", 0.1176, 0, 0.0788], ["Au", "4i", 0.1973, 0, 0.8059], ["Ga", "4i", 0.3093, 0, 0.4422], ["Ga", "4i", 0.4625, 0, 0.1544]], "relaxed_in": "r²SCAN", "starting_structure": "a calculated one from the Alexandria database"}, "values": {"unscreened_plasma_energy_of_free_electrons_eV": 6.83, "least_unscreened_plasma_energy_over_polarisations_eV": 6.02, "polarisation_of_plasmon_and_onset": "in the direction in which the crystal conducts best", "lowest_plasmon_eV": 13.07, "interband_onset_eV": null, "reflectance_percent": {"450 nm": 64, "550 nm": 69, "633 nm": 72, "650 nm": 72}, "permittivity_at_633_nm": {"ε1": -15, "ε2": 19}, "interband_ε2": {"0.5 eV": 107, "0.75 eV": 67, "1 eV": 45, "1.25 eV": 31, "1.5 eV": 23, "2 eV": 18, "3 eV": 12, "5 eV": 5.5}, "plasmonic_quality_−ε1/ε2_at_633_nm": 0.8, "colour_CIELAB": {"L*": 87, "a*": 0, "b*": 4, "C*": 4}, "sunlight_absorbed_by_an_opaque_piece_percent": 25, "daylight_through_a_10_nm_film_percent": 22, "width_of_hyperbolic_range_eV": 0.0, "absorption_of_a_small_sphere_in_water_um2_per_um3": {"400 to 700 nm": 15, "700 to 1350 nm": 2.9}, "mean_interband_ε2_from_800_to_2500_nm": 50}, "ground_state": {"method": "r²SCAN", "program": "dft", "energy_above_hull_meV_per_atom": 98, "magnetic_order": "none"}, "notes_on_the_results": {"notes": ["The free electrons' plasma energy is 6.83 eV (7.5 along b, 6.9 at 11° from a and 6.0 at 43° from c). The plasmon is given for light polarised in the direction in which the crystal conducts best. With the transitions between bands, the lowest plasmon lies at 13.07 eV, where that polarisation's ε₁ rises through zero and ε₂, with the free electrons' part, is 1.2.", "For light polarised in the direction in which the crystal conducts best, the ε₂ of the transitions between bands is already over 1 at 0.3 eV, the lowest energy that is looked at, so no onset is given. A clear window, in which it stays under 1 just above the plasmon, is looked for only where the plasmon lies under 5 eV.", "At 633 nm, by axis, ε is −20 + 19i at 19° from c, −19 + 16i along b and −7.4 + 23i at 50° from a. Depending on the polarisation, the reflectance runs from 63 to 76%, a contrast of 14 points by the unrounded values.", "The absorption of a small sphere of it in water has no strong, clear peak between 0.5 and 5 eV, but rises to 96 μm² per μm³ by 5 eV. The sphere's plasmon needs ε₁ near −3.5 and a small ε₂."]}, "run_times": {"this_property": ["r²SCAN single point with independent-particle optics (10 atoms, 432 k-points, 216-point k-mesh for the optics, 132 bands, k·p interpolation between the k-points): 44 s on 16 vCPUs (AMD EPYC)."]}}